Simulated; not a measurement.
{"formula": "Sm(NH2SO3)3·2H2O", "space_group": "P-1", "property": "surface energy and band edges", "of": {"face": "(1 0 -1)", "termination": "H (out of HO), with half a plane of O at 0.21 Å, H (out of HO) at 0.62 Å, N at 0.83 Å, half a plane of H at 0.98 Å, half a plane of H4S2O2 at 1.28 Å, N at 1.54 Å, half a plane of H at 1.63 Å, O (out of HO) at 1.96 Å, H at 2.28 Å, half a plane of O at 2.50 Å, O (out of HO) at 2.60 Å and O at 2.96 Å beneath it as cut"}, "method": {"name": "r²SCAN+rVV10 on a slab", "program": "our DFT code"}, "notes": ["The cut isn't flat, but goes round some atoms.", "The slab is bare and stoichiometric. A learned potential (PET-OMat) chose its cut and starting positions, from which r²SCAN+rVV10 relaxed it.", "The remaining notes are on the crystal's structure and ground state.", "Sm is calculated as trivalent, with its 4f electrons held in the core, so their moment and levels are left out. Its PAW file is pslibrary's, regenerated with an added f projector that was set by agreement with VASP.", "Sm's empty 4f level may really lie below the conduction band, and narrow the gap.", "The gap in r²SCAN+rVV10 is usually too narrow, unless a real 4f level lies inside it."], "caution": "Some of these results are doubtful; see the notes after them.", "structure": {"cell": {"a": 7.733, "b": 8.908, "c": 9.094, "alpha": 117.66, "beta": 94.5, "gamma": 92.37}, "sites": [["Sm", "2i", 0.2227, 0.3773, 0.215], ["N", "2i", 0.2173, 0.9122, 0.254], ["N", "2i", 0.2326, 0.3302, 0.6946], ["N", "2i", 0.3209, 0.8665, 0.738], ["H", "2i", 0.1209, 0.9732, 0.3247], ["H", "2i", 0.1311, 0.2427, 0.6232], ["H", "2i", 0.1923, 0.4498, 0.7501], ["H", "2i", 0.2791, 0.0231, 0.1391], ["H", "2i", 0.3013, 0.0236, 0.9652], ["H", "2i", 0.3267, 0.3257, 0.8794], ["H", "2i", 0.3184, 0.9007, 0.3267], ["H", "2i", 0.3874, 0.7858, 0.7674], ["H", "2i", 0.3956, 0.9036, 0.6709], ["H", "2i", 0.5068, 0.3469, 0.9895], ["S", "2i", 0.1369, 0.7651, 0.6206], ["S", "2i", 0.1393, 0.7234, 0.1044], ["S", "2i", 0.3944, 0.3226, 0.5843], ["O", "2i", 0.0297, 0.2457, 0.9546], ["O", "2i", 0.0345, 0.7374, 0.7359], ["O", "2i", 0.0663, 0.88, 0.5638], ["O", "2i", 0.1202, 0.6058, 0.1754], ["O", "2i", 0.1737, 0.602, 0.4845], ["O", "2i", 0.2643, 0.6724, 0.9823], ["O", "2i", 0.3079, 0.0951, 0.0866], ["O", "2i", 0.323, 0.2884, 0.4169], ["O", "2i", 0.3806, 0.3439, 0.989], ["O", "2i", 0.4942, 0.1859, 0.5775], ["O", "2i", 0.4871, 0.4926, 0.6797]], "relaxed_in": "r²SCAN+rVV10", "starting_structure": "a calculated one from the Materials Project", "slab": {"atoms": 112, "thickness_A": 11.8, "surface_cell": {"a": 8.91, "b": 11.47, "gamma": 113.3}}}, "values": {"surface_energy_J_per_m2": null, "ionisation_energy_eV": null, "electron_affinity_eV": null}, "ground_state": {"method": "r²SCAN+rVV10", "program": "our DFT code", "energy_above_hull_meV_per_atom": 70, "magnetic_order_without_4f_moments": "none"}, "notes_on_the_results": {"notes": ["More than 3.5 Å below the face, neighbouring atoms move 0.5 Å against each other as the slab relaxes, so it may no longer be a piece of this crystal. So its figures are unreliable, and none is given as a value.", "The cut breaks 2.1 Sm–O (2.41 Å) bonds per nm², besides 6.4 H···O (1.80 to 2.27 Å) and 2.1 H···N (1.80 Å) hydrogen bonds, for the two new faces together."], "on_the_method": {"known_error": "None applies, since it gives no value."}}, "run_times": {"this_property": ["The learned potential PET-OMat, first guess at the structure, which DFT may not use (56 atoms): 23 s on 4 vCPUs (AMD EPYC).", "The learned potential PET-OMat, screening and relaxations of candidate slabs, 4 runs: from 4.8 min (at most 128 atoms, 1 face) to 15 min (at most 128 atoms, 9 faces) on 16 vCPUs, summing to 35 min.", "Our DFT code, r²SCAN+rVV10 relaxation in a fixed cell, 5 runs (cell with vacuum): from 45 s (112 atoms, 4 k-points, 9 steps) to 2.1 min (168 atoms, 6 k-points, 9 steps) on 16 vCPUs, summing to 6.2 min.", "Our DFT code, r²SCAN+rVV10 single point, 10 runs: from 9 s (56 atoms, 36 k-points) to 60 s (168 atoms, 9 k-points, cell with vacuum) on 16 vCPUs, summing to 4.9 min.", "Our DFT code, r²SCAN+rVV10 single point with band energies, 4 runs: from 5 s (56 atoms, 12 k-points, bands at 1 k-point) to 1.8 min (168 atoms, 9 k-points, bands at 17 k-points, cell with vacuum) on 16 vCPUs, summing to 3.1 min.", "Our DFT code, HSE06 single point with band energies (56 atoms, 12 k-points, bands at 2 k-points): 6.1 min on 16 vCPUs (AMD EPYC).", "Our DFT code, HSE06 single point, 2 runs (112 atoms, 4 k-points, cell with vacuum): 27 to 33 min each on 32 vCPUs.", "Together these used 47 vCPU-hours.", "These runs were for 3 cuts of its faces together."]}}